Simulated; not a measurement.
{"material": "amorphous Sc₁O₁.₂₉N₀.₁₄ on InAlAs₂", "family": "amorphous insulators on silicon, germanium and other cubic channels", "design": {"channel": "InAlAs2", "host": "Sc", "guest": null, "share": 0.3, "nitrogen": 0.1}, "what": "one periodic stack of amorphous Sc₁O₁.₂₉N₀.₁₄ and InAlAs₂(001), with two interfaces", "formula": "Al24In24Sc62As40N10O90", "method": "A stack is periodic, with two abrupt interfaces on InAlAs₂(001), and has no native oxide, interlayer, hydrogen or fixed charge. Both of the channel's faces end in Al and In. The insulator has just enough extra anions to take the electrons of the faces' cut bonds. The channel is an unstrained, ordered cell of eight atoms, and not a random alloy. The insulator was melted and quenched between the faces by the learned potential PET-MAD, with every mass set to 25 u, under restraints that keep the channel whole, its back bonds free of anions, the anions apart and the film unpolarised. Then r²SCAN relaxed it for up to about eight steps at one k-point, with the channel's inner planes held, and lined up the two sides by the potentials at their atoms. The insulator's edges are medians over 6 cells of the glass alone, which PET-MAD quenched and r²SCAN relaxed. They are from PBE0 with 1/ε∞ of exact exchange, in one snapshot of PET-MAD's zero-point and 300 K vibrations. The channel's edges are HSE06's at r²SCAN's lattice, with the valence edge raised as spin–orbit coupling raises r²SCAN's. The code is our DFT code, but for the channel's lattice and spin–orbit shift and the glass's ε∞, which are VASP's.", "check_against_measurements": {"summary": "This method failed its check, against internal photoemission from one group on 12 channels and photoemission from seven groups on silicon. Between channels, a change in the insulator's conduction edge over the channel's valence edge was 0.68 eV off (root mean square), where 0.5 was allowed and predicting no change gives 0.70. A change of insulator was 0.69 eV off for electrons, against 0.64, and 0.87 for holes, against 0.92. Without silica, both were about twice as far off as predicting no change. Against internal photoemission, the conduction edges of insulators other than silica lay 0.5 eV too low on silicon, on average, and 0.5 eV too high on germanium. Barriers for holes were 0.7 eV too high on average, and Al₂O₃'s and HfO₂'s on silicon 0.9 to 2.3 eV too high. Nine of the alloy channels weren't compared, SiGe among them. The channel's gap, which the barrier for electrons subtracts, is unchecked, as are the density, the permittivity and the bonds.", "properties": {}}, "caveats": ["The potential feels no long-range field, and it sets where the ions near the interface end up, and so the interface's dipole. Melting eight pairs again in r²SCAN moved their mean barriers by up to 0.7 eV, and the standard errors leave that out.", "A stack has a gap if r²SCAN gives it over 0.3 eV at its one k-point. The others are averaged in, and the mean is unsound if they are the majority.", "By our own rule, a cell is partly crystallised if its cations' strongest Bragg peak is over half a perfect crystal's. Glassy ones have 0.15 to 0.4 of it, and some lie between.", "The hybrid's gaps of these glasses can miss those of real films by about 2 eV either way. Silica's is 9.9 eV against a measured 8.9 (Afanas'ev and Stesmans, 2000)."], "this_stack": {"electron_barrier_ev": 1.66, "hole_barrier_ev": 2.034, "r2scan_gap_at_one_k_point_ev": 2.007}, "mean_of_all_stacks": {"electron_barrier_ev": 1.767, "hole_barrier_ev": 1.927, "percent_with_a_gap": 100.0}, "partly_crystallised": false, "strongest_bragg_peak_of_the_cations": 0.221, "mean_atom_of_the_channel_faces": {"bonds_to_insulator_anions": 2.062, "bonds_to_insulator_cations": 0.562, "bonds_along_the_face": 0.0, "share_with_under_four_bonds": 0.0}, "largest_force_left_ev_angstrom": 0.124, "quench_ps": 14.1, "structure_from_learned_potential": {"lattice_angstrom": [[11.771, 0.0, 0.0], [0.0, 11.771, 0.0], [0.0, 0.0, 33.077]], "sites_fractional": [["Al", 0.0151, 0.0209, 0.4504], ["In", 0.2214, 0.2171, 0.4273], ["Al", 0.034, 0.5298, 0.4505], ["In", 0.2313, 0.7351, 0.4458], ["Al", 0.5264, 0.0209, 0.4515], ["In", 0.7424, 0.2494, 0.4307], ["Al", 0.5173, 0.5146, 0.4539], ["In", 0.7406, 0.7221, 0.4429], ["As", 0.1048, 0.3834, 0.3992], ["As", 0.3969, 0.1145, 0.3998], ["As", 0.1087, 0.8784, 0.4037], ["As", 0.386, 0.6222, 0.4047], ["As", 0.6033, 0.3875, 0.3998], ["As", 0.894, 0.1206, 0.3975], ["As", 0.6108, 0.8692, 0.405], ["As", 0.8965, 0.6225, 0.4002], ["Al", 0.999, 0.2529, 0.3543], ["In", 0.2482, 0.9933, 0.3565], ["Al", 0.0005, 0.7535, 0.3562], ["In", 0.2532, 0.5023, 0.3566], ["Al", 0.4985, 0.2502, 0.3554], ["In", 0.7461, 0.9927, 0.3572], ["Al", 0.4968, 0.7473, 0.3581], ["In", 0.7536, 0.5034, 0.3558], ["As", 0.1142, 0.125, 0.3114], ["As", 0.3858, 0.375, 0.3114], ["As", 0.1142, 0.625, 0.3114], ["As", 0.3858, 0.875, 0.3114], ["As", 0.6142, 0.125, 0.3114], ["As", 0.8858, 0.375, 0.3114], ["As", 0.6142, 0.625, 0.3114], ["As", 0.8858, 0.875, 0.3114], ["Al", 0.0, 0.0, 0.2669], ["In", 0.25, 0.25, 0.2669], ["Al", 0.0, 0.5, 0.2669], ["In", 0.25, 0.75, 0.2669], ["Al", 0.5, 0.0, 0.2669], ["In", 0.75, 0.25, 0.2669], ["Al", 0.5, 0.5, 0.2669], ["In", 0.75, 0.75, 0.2669], ["As", 0.1142, 0.375, 0.2224], ["As", 0.3858, 0.125, 0.2224], ["As", 0.1142, 0.875, 0.2224], ["As", 0.3858, 0.625, 0.2224], ["As", 0.6142, 0.375, 0.2224], ["As", 0.8858, 0.125, 0.2224], ["As", 0.6142, 0.875, 0.2224], ["As", 0.8858, 0.625, 0.2224], ["Al", 0.0, 0.25, 0.1779], ["In", 0.25, 0.0, 0.1779], ["Al", 0.0, 0.75, 0.1779], ["In", 0.25, 0.5, 0.1779], ["Al", 0.5, 0.25, 0.1779], ["In", 0.75, 0.0, 0.1779], ["Al", 0.5, 0.75, 0.1779], ["In", 0.75, 0.5, 0.1779], ["As", 0.1142, 0.125, 0.1334], ["As", 0.3858, 0.375, 0.1334], ["As", 0.1142, 0.625, 0.1334], ["As", 0.3858, 0.875, 0.1334], ["As", 0.6142, 0.125, 0.1334], ["As", 0.8858, 0.375, 0.1334], ["As", 0.6142, 0.625, 0.1334], ["As", 0.8858, 0.875, 0.1334], ["Al", 0.0009, 0.9984, 0.0892], ["In", 0.2521, 0.2512, 0.0915], ["Al", 0.9955, 0.5038, 0.0891], ["In", 0.2554, 0.7446, 0.0868], ["Al", 0.5109, 0.9886, 0.0894], ["In", 0.7497, 0.2529, 0.0872], ["Al", 0.4946, 0.5058, 0.0868], ["In", 0.7555, 0.7417, 0.0845], ["As", 0.1162, 0.3788, 0.0483], ["As", 0.3988, 0.1285, 0.0515], ["As", 0.1118, 0.8752, 0.0416], ["As", 0.3972, 0.6351, 0.04], ["As", 0.6122, 0.3811, 0.0399], ["As", 0.8973, 0.1267, 0.0445], ["As", 0.6133, 0.8613, 0.0392], ["As", 0.9001, 0.6188, 0.0353], ["Al", 0.037, 0.237, 0.0031], ["In", 0.262, 0.0073, 0.0086], ["Al", 0.0485, 0.7349, 0.9889], ["In", 0.2372, 0.5188, 0.0055], ["Al", 0.533, 0.2158, 0.0019], ["In", 0.7584, 0.995, 0.0032], ["Al", 0.4855, 0.8151, 0.9713], ["In", 0.7695, 0.472, 0.9911], ["Sc", 0.6659, 0.8091, 0.6852], ["Sc", 0.3225, 0.069, 0.7861], ["Sc", 0.5221, 0.2392, 0.6582], ["Sc", 0.1827, 0.1727, 0.5224], ["Sc", 0.0708, 0.2701, 0.8197], ["O", 0.6198, 0.2048, 0.5554], ["O", 0.2437, 0.9346, 0.6451], ["O", 0.402, 0.2854, 0.5526], ["N", 0.4874, 0.9935, 0.779], ["Sc", 0.3906, 0.5718, 0.5912], ["O", 0.2929, 0.0681, 0.5514], ["O", 0.8966, 0.6665, 0.7262], ["O", 0.3834, 0.5271, 0.7196], ["Sc", 0.0026, 0.7522, 0.6067], ["Sc", 0.9101, 0.6657, 0.9073], ["O", 0.6314, 0.1177, 0.9818], ["O", 0.8405, 0.5391, 0.559], ["O", 0.5282, 0.0668, 0.6961], ["Sc", 0.8821, 0.97, 0.6615], ["Sc", 0.3058, 0.6337, 0.9274], ["O", 0.2074, 0.6587, 0.7999], ["O", 0.9966, 0.8407, 0.6585], ["Sc", 0.3256, 0.2961, 0.612], ["O", 0.3906, 0.1623, 0.8372], ["N", 0.4663, 0.7012, 0.9335], ["Sc", 0.4672, 0.1109, 0.5552], ["O", 0.1779, 0.3211, 0.5588], ["Sc", 0.6771, 0.6061, 0.5282], ["O", 0.8004, 0.893, 0.7082], ["Sc", 0.8363, 0.3778, 0.5223], ["N", 0.2415, 0.912, 0.8162], ["Sc", 0.4763, 0.6675, 0.7071], ["Sc", 0.9622, 0.9416, 0.9146], ["O", 0.7679, 0.0186, 0.5501], ["Sc", 0.0679, 0.9801, 0.8319], ["O", 0.9956, 0.8074, 0.8574], ["O", 0.0653, 0.6307, 0.5684], ["O", 0.9451, 0.4749, 0.4887], ["Sc", 0.94, 0.1167, 0.7468], ["O", 0.2667, 0.026, 0.727], ["Sc", 0.4389, 0.9321, 0.7209], ["Sc", 0.4816, 0.2844, 0.8154], ["Sc", 0.5928, 0.1393, 0.7486], ["Sc", 0.8832, 0.3678, 0.9149], ["O", 0.5243, 0.8, 0.8439], ["O", 0.8122, 0.2383, 0.8827], ["Sc", 0.5934, 0.5146, 0.6369], ["O", 0.9034, 0.0661, 0.6102], ["Sc", 0.9512, 0.9716, 0.5566], ["O", 0.7048, 0.9117, 0.6346], ["O", 0.1831, 0.3964, 0.8231], ["Sc", 0.5562, 0.3678, 0.5559], ["O", 0.0311, 0.3162, 0.8782], ["Sc", 0.8246, 0.8608, 0.8411], ["Sc", 0.2681, 0.0907, 0.8741], ["Sc", 0.3303, 0.7875, 0.6411], ["N", 0.1055, 0.6428, 0.4806], ["Sc", 0.0153, 0.3674, 0.6943], ["O", 0.1124, 0.511, 0.7017], ["Sc", 0.2087, 0.7056, 0.5365], ["O", 0.3352, 0.7853, 0.7194], ["Sc", 0.5493, 0.0022, 0.6376], ["Sc", 0.801, 0.5611, 0.6943], ["O", 0.8403, 0.5303, 0.9324], ["O", 0.8091, 0.7024, 0.5008], ["O", 0.7722, 0.7536, 0.8855], ["O", 0.8476, 0.0333, 0.9475], ["Sc", 0.9485, 0.6273, 0.5201], ["O", 0.4598, 0.4483, 0.4956], ["O", 0.3467, 0.2799, 0.6843], ["O", 0.0861, 0.7988, 0.7342], ["O", 0.4358, 0.4319, 0.7923], ["O", 0.2839, 0.5532, 0.8688], ["O", 0.2738, 0.5485, 0.5449], ["O", 0.5894, 0.3036, 0.7123], ["Sc", 0.7933, 0.1362, 0.836], ["Sc", 0.2284, 0.7973, 0.7682], ["O", 0.066, 0.1064, 0.5617], ["Sc", 0.133, 0.6966, 0.8557], ["Sc", 0.5981, 0.7681, 0.8998], ["O", 0.16, 0.1705, 0.9796], ["O", 0.3928, 0.9335, 0.9752], ["Sc", 0.2915, 0.2862, 0.9571], ["O", 0.6815, 0.4292, 0.5193], ["Sc", 0.4992, 0.0392, 0.9377], ["O", 0.9257, 0.9879, 0.4913], ["O", 0.1744, 0.1727, 0.6343], ["O", 0.7738, 0.1493, 0.7319], ["N", 0.4063, 0.9919, 0.8872], ["O", 0.7555, 0.3259, 0.9537], ["O", 0.2408, 0.7627, 0.8932], ["Sc", 0.2153, 0.1709, 0.695], ["O", 0.9804, 0.2882, 0.9575], ["N", 0.261, 0.4516, 0.9451], ["Sc", 0.7016, 0.8729, 0.5739], ["O", 0.5624, 0.8039, 0.7358], ["O", 0.4162, 0.6313, 0.6493], ["O", 0.1643, 0.1293, 0.8183], ["O", 0.5327, 0.9563, 0.5779], ["O", 0.4405, 0.134, 0.6177], ["Sc", 0.4528, 0.8458, 0.5346], ["O", 0.4412, 0.2111, 0.9597], ["N", 0.2732, 0.4617, 0.6206], ["O", 0.0469, 0.573, 0.8848], ["O", 0.8938, 0.008, 0.8618], ["Sc", 0.2628, 0.5423, 0.674], ["N", 0.6422, 0.6353, 0.6833], ["O", 0.4886, 0.8576, 0.6628], ["O", 0.6514, 0.1002, 0.4546], ["O", 0.5649, 0.5529, 0.5765], ["O", 0.8649, 0.2972, 0.5778], ["Sc", 0.2935, 0.5139, 0.8109], ["O", 0.5943, 0.8908, 0.9416], ["Sc", 0.8975, 0.8244, 0.7504], ["O", 0.1249, 0.1066, 0.467], ["O", 0.9207, 0.2417, 0.6646], ["O", 0.6788, 0.1722, 0.6431], ["Sc", 0.7566, 0.1637, 0.5904], ["O", 0.3181, 0.7863, 0.4999], ["O", 0.9233, 0.1999, 0.8011], ["Sc", 0.1414, 0.4703, 0.5844], ["Sc", 0.0387, 0.6635, 0.6928], ["Sc", 0.0104, 0.2196, 0.6112], ["Sc", 0.1908, 0.0166, 0.5951], ["Sc", 0.5366, 0.0515, 0.8461], ["Sc", 0.737, 0.1662, 0.9322], ["Sc", 0.6049, 0.8566, 0.7928], ["O", 0.6036, 0.7675, 0.5408], ["Sc", 0.7771, 0.0785, 0.4945], ["O", 0.8632, 0.4088, 0.7153], ["O", 0.255, 0.2832, 0.4826], ["Sc", 0.3591, 0.8464, 0.8615], ["O", 0.3456, 0.7488, 0.5804], ["O", 0.0965, 0.8748, 0.5733], ["O", 0.428, 0.2186, 0.7627], ["O", 0.1838, 0.6954, 0.6557], ["O", 0.9583, 0.9683, 0.7812], ["O", 0.9702, 0.7837, 0.947], ["Sc", 0.076, 0.1873, 0.9192], ["O", 0.4799, 0.9927, 0.5002], ["O", 0.1705, 0.664, 0.9739], ["O", 0.6172, 0.6132, 0.4689], ["O", 0.8244, 0.2356, 0.4887], ["O", 0.0141, 0.0325, 0.6973], ["Sc", 0.1683, 0.4348, 0.8884], ["O", 0.9215, 0.6076, 0.6471], ["O", 0.7442, 0.438, 0.647], ["O", 0.2338, 0.243, 0.9031], ["O", 0.8724, 0.8219, 0.5777], ["Sc", 0.8773, 0.4661, 0.6117], ["Sc", 0.1305, 0.9134, 0.6911], ["Sc", 0.3147, 0.3957, 0.5174], ["N", 0.4979, 0.3758, 0.6212], ["N", 0.1021, 0.0312, 0.8954], ["Sc", 0.4347, 0.3664, 0.731], ["O", 0.6117, 0.1116, 0.8964], ["O", 0.0908, 0.2436, 0.7285], ["O", 0.03, 0.3967, 0.6247], ["Sc", 0.7696, 0.2772, 0.6896], ["O", 0.7725, 0.7934, 0.7898], ["O", 0.6254, 0.1942, 0.8102], ["O", 0.6909, 0.9759, 0.8288]]}, "structure_after_r2scan": {"lattice_angstrom": [[11.771, 0.0, 0.0], [0.0, 11.771, 0.0], [0.0, 0.0, 33.077]], "sites_fractional": [["Al", 0.0113, 0.0169, 0.4509], ["In", 0.2146, 0.217, 0.4286], ["Al", 0.028, 0.5255, 0.4509], ["In", 0.2249, 0.7316, 0.4458], ["Al", 0.517, 0.0212, 0.4522], ["In", 0.7345, 0.2462, 0.4317], ["Al", 0.5103, 0.5132, 0.4543], ["In", 0.7332, 0.7205, 0.4434], ["As", 0.1002, 0.3818, 0.3987], ["As", 0.3916, 0.1186, 0.401], ["As", 0.1058, 0.8766, 0.4037], ["As", 0.3819, 0.6218, 0.4049], ["As", 0.5998, 0.3866, 0.4004], ["As", 0.8893, 0.1204, 0.3987], ["As", 0.6054, 0.8692, 0.4057], ["As", 0.8925, 0.6236, 0.401], ["Al", 0.9958, 0.2503, 0.3543], ["In", 0.2478, 0.9933, 0.357], ["Al", 0.9983, 0.7518, 0.3561], ["In", 0.251, 0.4998, 0.3567], ["Al", 0.4967, 0.2493, 0.3555], ["In", 0.744, 0.9911, 0.3576], ["Al", 0.4948, 0.7458, 0.358], ["In", 0.7523, 0.5017, 0.3563], ["As", 0.1142, 0.125, 0.3114], ["As", 0.3858, 0.375, 0.3114], ["As", 0.1142, 0.625, 0.3114], ["As", 0.3858, 0.875, 0.3114], ["As", 0.6142, 0.125, 0.3114], ["As", 0.8858, 0.375, 0.3114], ["As", 0.6142, 0.625, 0.3114], ["As", 0.8858, 0.875, 0.3114], ["Al", 0.0, 0.0, 0.2669], ["In", 0.25, 0.25, 0.2669], ["Al", 0.0, 0.5, 0.2669], ["In", 0.25, 0.75, 0.2669], ["Al", 0.5, 0.0, 0.2669], ["In", 0.75, 0.25, 0.2669], ["Al", 0.5, 0.5, 0.2669], ["In", 0.75, 0.75, 0.2669], ["As", 0.1142, 0.375, 0.2224], ["As", 0.3858, 0.125, 0.2224], ["As", 0.1142, 0.875, 0.2224], ["As", 0.3858, 0.625, 0.2224], ["As", 0.6142, 0.375, 0.2224], ["As", 0.8858, 0.125, 0.2224], ["As", 0.6142, 0.875, 0.2224], ["As", 0.8858, 0.625, 0.2224], ["Al", 0.0, 0.25, 0.1779], ["In", 0.25, 0.0, 0.1779], ["Al", 0.0, 0.75, 0.1779], ["In", 0.25, 0.5, 0.1779], ["Al", 0.5, 0.25, 0.1779], ["In", 0.75, 0.0, 0.1779], ["Al", 0.5, 0.75, 0.1779], ["In", 0.75, 0.5, 0.1779], ["As", 0.1142, 0.125, 0.1334], ["As", 0.3858, 0.375, 0.1334], ["As", 0.1142, 0.625, 0.1334], ["As", 0.3858, 0.875, 0.1334], ["As", 0.6142, 0.125, 0.1334], ["As", 0.8858, 0.375, 0.1334], ["As", 0.6142, 0.625, 0.1334], ["As", 0.8858, 0.875, 0.1334], ["Al", 0.999, 0.0001, 0.0891], ["In", 0.2501, 0.253, 0.0917], ["Al", 0.9949, 0.5044, 0.0889], ["In", 0.2553, 0.7455, 0.0865], ["Al", 0.5086, 0.9903, 0.0891], ["In", 0.7485, 0.2541, 0.0873], ["Al", 0.4938, 0.5062, 0.0868], ["In", 0.7541, 0.743, 0.0847], ["As", 0.115, 0.3795, 0.0482], ["As", 0.3944, 0.1293, 0.0519], ["As", 0.109, 0.8752, 0.0426], ["As", 0.3979, 0.6369, 0.0396], ["As", 0.6098, 0.38, 0.0406], ["As", 0.8937, 0.1279, 0.0446], ["As", 0.6096, 0.8612, 0.0394], ["As", 0.8964, 0.6193, 0.0361], ["Al", 0.0312, 0.2395, 0.0035], ["In", 0.254, 0.0114, 0.009], ["Al", 0.042, 0.7357, 0.9903], ["In", 0.2343, 0.5218, 0.0054], ["Al", 0.5273, 0.2169, 0.0025], ["In", 0.7528, 0.9975, 0.0032], ["Al", 0.4776, 0.8185, 0.9722], ["In", 0.7655, 0.4726, 0.9917], ["Sc", 0.6497, 0.8147, 0.6858], ["Sc", 0.3109, 0.0768, 0.7868], ["Sc", 0.5049, 0.2463, 0.6577], ["Sc", 0.166, 0.1761, 0.5232], ["Sc", 0.0588, 0.2786, 0.8198], ["O", 0.6018, 0.2093, 0.5572], ["O", 0.2317, 0.9402, 0.6462], ["O", 0.3871, 0.2881, 0.5521], ["N", 0.4777, 0.9991, 0.7795], ["Sc", 0.3777, 0.5702, 0.5935], ["O", 0.2773, 0.0743, 0.5526], ["O", 0.8793, 0.6717, 0.7263], ["O", 0.3676, 0.5318, 0.7216], ["Sc", 0.986, 0.7567, 0.6068], ["Sc", 0.9004, 0.6706, 0.9084], ["O", 0.6257, 0.1192, 0.9826], ["O", 0.8322, 0.5393, 0.5588], ["O", 0.5126, 0.0721, 0.6964], ["Sc", 0.8656, 0.973, 0.6617], ["Sc", 0.2977, 0.6377, 0.9275], ["O", 0.1979, 0.6691, 0.8018], ["O", 0.9774, 0.8401, 0.6598], ["Sc", 0.3055, 0.2979, 0.6115], ["O", 0.3812, 0.1663, 0.8383], ["N", 0.4559, 0.7066, 0.9339], ["Sc", 0.4521, 0.114, 0.5552], ["O", 0.1677, 0.3235, 0.5618], ["Sc", 0.6664, 0.6084, 0.5289], ["O", 0.7838, 0.8997, 0.709], ["Sc", 0.8241, 0.378, 0.5227], ["N", 0.2303, 0.9238, 0.8177], ["Sc", 0.46, 0.6729, 0.7088], ["Sc", 0.9551, 0.9412, 0.9141], ["O", 0.7545, 0.0227, 0.5492], ["Sc", 0.0544, 0.9951, 0.8311], ["O", 0.9792, 0.8051, 0.8619], ["O", 0.0543, 0.6368, 0.5684], ["O", 0.937, 0.4723, 0.4891], ["Sc", 0.9285, 0.1232, 0.7457], ["O", 0.2554, 0.0294, 0.7285], ["Sc", 0.4242, 0.9377, 0.7218], ["Sc", 0.4713, 0.2893, 0.8166], ["Sc", 0.5785, 0.1439, 0.7492], ["Sc", 0.8752, 0.3707, 0.9153], ["O", 0.51, 0.8014, 0.8433], ["O", 0.8064, 0.2386, 0.8831], ["Sc", 0.5785, 0.5195, 0.6374], ["O", 0.8866, 0.0705, 0.6107], ["Sc", 0.9377, 0.9759, 0.5579], ["O", 0.6895, 0.9195, 0.6351], ["O", 0.1701, 0.4056, 0.8227], ["Sc", 0.5403, 0.3716, 0.5557], ["O", 0.0225, 0.3208, 0.8787], ["Sc", 0.8119, 0.8613, 0.843], ["Sc", 0.2581, 0.0922, 0.8741], ["Sc", 0.3175, 0.7921, 0.6406], ["N", 0.1023, 0.6354, 0.4815], ["Sc", 0.0004, 0.3706, 0.694], ["O", 0.0957, 0.5152, 0.7022], ["Sc", 0.1997, 0.7003, 0.5358], ["O", 0.3224, 0.7893, 0.7221], ["Sc", 0.5335, 0.008, 0.6385], ["Sc", 0.7859, 0.5655, 0.6944], ["O", 0.8345, 0.533, 0.934], ["O", 0.8002, 0.7033, 0.5017], ["O", 0.758, 0.7552, 0.8874], ["O", 0.8419, 0.0349, 0.9473], ["Sc", 0.9387, 0.6254, 0.5198], ["O", 0.4487, 0.4487, 0.4958], ["O", 0.3317, 0.2813, 0.6855], ["O", 0.0709, 0.8014, 0.7353], ["O", 0.4238, 0.4355, 0.7934], ["O", 0.2751, 0.5575, 0.8693], ["O", 0.2634, 0.5466, 0.5472], ["O", 0.5737, 0.3095, 0.7119], ["Sc", 0.783, 0.1381, 0.8361], ["Sc", 0.2132, 0.8068, 0.7696], ["O", 0.05, 0.1129, 0.5626], ["Sc", 0.1206, 0.6998, 0.8573], ["Sc", 0.5851, 0.7744, 0.8995], ["O", 0.1528, 0.1717, 0.9802], ["O", 0.3865, 0.9373, 0.9766], ["Sc", 0.2835, 0.288, 0.9572], ["O", 0.6699, 0.4314, 0.5204], ["Sc", 0.4914, 0.0425, 0.9384], ["O", 0.9228, 0.9846, 0.4923], ["O", 0.1584, 0.1761, 0.6349], ["O", 0.7595, 0.1552, 0.7325], ["N", 0.3981, 0.994, 0.8878], ["O", 0.7487, 0.3274, 0.954], ["O", 0.2306, 0.7667, 0.8937], ["Sc", 0.2011, 0.1704, 0.6953], ["O", 0.9735, 0.2919, 0.9584], ["N", 0.2528, 0.4541, 0.9452], ["Sc", 0.6868, 0.8789, 0.5744], ["O", 0.5488, 0.8086, 0.7365], ["O", 0.4002, 0.6354, 0.6508], ["O", 0.1532, 0.1395, 0.8188], ["O", 0.5163, 0.9595, 0.5788], ["O", 0.4235, 0.1395, 0.618], ["Sc", 0.4406, 0.8471, 0.5352], ["O", 0.4345, 0.2143, 0.9608], ["N", 0.2553, 0.4657, 0.6231], ["O", 0.0388, 0.5753, 0.8869], ["O", 0.8854, 0.0096, 0.861], ["Sc", 0.2475, 0.5493, 0.676], ["N", 0.6263, 0.6403, 0.6838], ["O", 0.4737, 0.8617, 0.6637], ["O", 0.6427, 0.0988, 0.4555], ["O", 0.5538, 0.5574, 0.5772], ["O", 0.8492, 0.3003, 0.5788], ["Sc", 0.2828, 0.521, 0.8111], ["O", 0.5855, 0.8939, 0.9426], ["Sc", 0.8834, 0.8308, 0.7506], ["O", 0.1202, 0.1031, 0.4676], ["O", 0.9051, 0.2426, 0.6659], ["O", 0.6624, 0.1782, 0.6433], ["Sc", 0.74, 0.1672, 0.5902], ["O", 0.3085, 0.7848, 0.5003], ["O", 0.9141, 0.201, 0.8014], ["Sc", 0.1267, 0.4735, 0.5857], ["Sc", 0.0218, 0.6671, 0.6934], ["Sc", 0.9929, 0.222, 0.6121], ["Sc", 0.1764, 0.0241, 0.5968], ["Sc", 0.5266, 0.0566, 0.8468], ["Sc", 0.7303, 0.1677, 0.9324], ["Sc", 0.594, 0.8605, 0.7934], ["O", 0.5922, 0.7713, 0.5412], ["Sc", 0.7732, 0.0729, 0.4928], ["O", 0.8484, 0.4131, 0.7149], ["O", 0.2267, 0.2936, 0.4836], ["Sc", 0.3468, 0.8499, 0.8611], ["O", 0.3322, 0.7492, 0.581], ["O", 0.0779, 0.8846, 0.5775], ["O", 0.4166, 0.2234, 0.764], ["O", 0.1701, 0.705, 0.6585], ["O", 0.949, 0.9745, 0.78], ["O", 0.962, 0.7854, 0.9491], ["Sc", 0.0664, 0.1908, 0.9193], ["O", 0.4678, 0.9946, 0.5009], ["O", 0.1646, 0.6663, 0.9753], ["O", 0.6091, 0.6125, 0.4696], ["O", 0.8126, 0.2335, 0.4906], ["O", 0.0013, 0.0341, 0.6961], ["Sc", 0.1594, 0.4398, 0.8889], ["O", 0.9065, 0.609, 0.6473], ["O", 0.727, 0.4411, 0.6472], ["O", 0.2247, 0.244, 0.9038], ["O", 0.8554, 0.8272, 0.5793], ["Sc", 0.8613, 0.4675, 0.6122], ["Sc", 0.1142, 0.9107, 0.6903], ["Sc", 0.3012, 0.3994, 0.5172], ["N", 0.4769, 0.3845, 0.6207], ["N", 0.0927, 0.0344, 0.8956], ["Sc", 0.4198, 0.3693, 0.732], ["O", 0.6032, 0.1145, 0.8971], ["O", 0.0757, 0.2454, 0.7282], ["O", 0.014, 0.3981, 0.6258], ["Sc", 0.7528, 0.2811, 0.6898], ["O", 0.7621, 0.7975, 0.7909], ["O", 0.6142, 0.1974, 0.811], ["O", 0.6793, 0.9772, 0.8304]]}, "definitions": "The barrier for holes is the channel's valence edge less the insulator's, and that for electrons is the insulator's conduction edge less the channel's. By our own rule, the glass's valence edge passes over one filled level for every 20 anions, which in oxides usually puts it 0.2 to 0.7 eV under the highest, and with nitrogen can put it further. Its conduction edge passes over up to as many empty levels that are spread over fewer than ten atoms.", "run_times": ["r²SCAN and HSE06 on the channel's crystal in our DFT code (8 atoms): 322 s on 16 vCPUs (Intel Xeon).", "melt, quench and vibrations of the glass with PET-MAD, 6 runs (107 atoms): 2,250 to 2,379 s each on 4 vCPUs (AMD EPYC).", "r²SCAN relaxation of the glass in our DFT code, 6 runs (107 atoms): 133 to 619 s each on 16 vCPUs (AMD EPYC, Intel Xeon).", "levels of the glass in our DFT code, once with HSE06 and twice with dielectric-dependent PBE0, 6 runs (107 atoms): 190 to 621 s each on 16 vCPUs (AMD EPYC, Intel Xeon).", "melt and quench of the insulator on the channel with PET-MAD, 10 runs (250 atoms): 735 to 2,441 s each on 16 vCPUs (AMD EPYC, Intel Xeon).", "r²SCAN relaxation of the stack in our DFT code, 10 runs (250 atoms): 259 to 1,109 s each on 16 vCPUs (AMD EPYC, Intel Xeon)."]}